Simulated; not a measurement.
{"formula": "Pb5Zr3Ti2O15", "space_group": "Cmm2", "property": "spin–orbit splittings at the band edges", "method": {"name": "r²SCAN with spin–orbit coupling", "program": "dft", "known_error": "In our tests on 11 semiconductors with no atom heavier than tellurium, r²SCAN's split-off energies were typically 5% under the measured ones (in Carrier and Wei, arXiv:cond-mat/0403409), while its gaps are usually too narrow, and its spin splittings have had only one test against measurement (Sakano et al., arXiv:1205.3005)."}, "notes": ["The bands, and so the gap, were made self-consistent with spin–orbit coupling, with no atom moved.", "Coordinates of k are in the reciprocal axes of the conventional cell.", "The remaining notes are on the crystal's structure and ground state.", "The gap in r²SCAN is typically 20 to 30% too narrow, by our tests."], "values": {"r²SCAN_gap_without_the_coupling_eV": 2.6, "r²SCAN_gap_with_the_coupling_eV": 2.52, "valence_top_at": "near k = (0.49, 0.45, 0)", "conduction_bottom_at": "near k = (0.02, 0.1, 0.5)", "valence_spin_splitting_meV": 12, "valence_spin_splitting_coefficient_α_eV_Å": 0.37, "conduction_spin_splitting_meV": 23}, "structure": {"cell": {"a": 5.692, "b": 28.485, "c": 4.302}, "sites": [["Pb", "2a", 0, 0, 0], ["Pb", "4e", 0, 0.2032, 0.013], ["Pb", "4e", 0, 0.3966, 0.0047], ["Zr", "2b", 0, 0.5, 0.5669], ["Zr", "4e", 0, 0.1037, 0.5698], ["Ti", "4e", 0, 0.2977, 0.5634], ["O", "2b", 0, 0.5, 0.1097], ["O", "4c", 0.25, 0.25, 0.6584], ["O", "4e", 0, 0.1043, 0.1116], ["O", "4e", 0, 0.2967, 0.157], ["O", "8f", 0.2369, 0.3457, 0.6531], ["O", "8f", 0.2477, 0.0516, 0.6506]], "relaxed_in": "r²SCAN", "starting_structure": "a calculated one from the Materials Project"}, "ground_state": {"method": "r²SCAN", "program": "dft", "energy_above_hull_meV_per_atom": 31, "magnetic_order": "none"}, "notes_on_the_results": {"notes": ["Without the coupling, neither edge is a threefold level that lies clear of the other bands, so no split-off energy is given.", "Spins at the valence edge: the band's two branches lie 12 meV apart. The edge lies 0.016 Å⁻¹ from the zone-boundary point k = (0.5, 0.5, 0), where time reversal makes them meet, and 2.9 meV higher than the band there. Near that point they part by 2αk, with a linear coefficient α of 0.37 eV Å roughly along [3 1 0], 0.17 roughly along [3 −1 0], and next to nothing at right angles to both. The spins circle round the point at right angles to k, in Rashba's pattern. Their component along any one axis makes up at most 82% of their squared length, with each direction of k weighted by its splitting squared. The points that are equivalent to it, or nearly, have other axes, and over them all the share is 51%. Rashba's pattern makes up 88% of the spins' squared length, with the same weights.", "Spins at the conduction edge: the next level's spin isn't opposed to the edge's. The edge and the nearest level with an opposed spin lie 23 meV apart. The edge lies 0.032 Å⁻¹ from the zone-boundary point k = (0, 0, 0.5), where time reversal makes them meet, and 7.8 meV lower than the band there. At that point another level lies only 3.6 meV away, so no one linear coefficient describes it. In the directions that were tried, a step of 0.004 Å⁻¹ parts the two levels nearest the gap as an α of up to 0.55 eV Å would, which doesn't count.", "The remaining notes are on the crystal's structure and ground state.", "The crystal's relaxation began in space group Cm with 25 atoms in the primitive cell, and ended within 0.03 Å of the higher symmetry of space group Cmm2."]}, "run_times": {"this_property": ["r²SCAN+SOC single point with band energies (25 atoms, 30 k-points, with a search for the band edges over many further k-points): 2.3 min on 16 vCPUs (AMD EPYC)."]}}